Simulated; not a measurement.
{"series": "Knocking atoms off bare amorphous HfO₂, then modified (added HBr: 1 in the cell, or 0.8 per nm²), along the normal", "what_changes": "the kicked atoms", "about": "These values are gathered from the members' own records, and the series may have further members that aren't given here. A pair of members is compared in the methods that have both. The methods disagree on it if two put it in opposite orders, each by more than any stated margin, and it's otherwise too close to tell if one is within that margin. Signs are counted likewise. A percentage is null where the mean size is within the margin. Agreement between methods doesn't show that they're right.", "quantities": [{"quantity": "the least kick that takes it off, in eV", "methods_and_checks": ["Molecular dynamics in r²SCAN in VASP, on few k-points, with each threshold found to within 3%. Where surfaces are compared, each has one site, chosen for its few bonds to the host, and beside a foreign atom if any is. It needn't be the easiest site. A group's atoms all get the same velocity, and the threshold for a recoil of just one of them could be quite different. A sample was searched again in other functionals. Three thresholds in r²SCAN were checked against electron-beam damage. A threshold's largest part is the energy to free an atom, which was checked by 24 elements' cohesive energies, without zero-point or spin–orbit terms. In r²SCAN those are a mean of 0.36 eV (6%) off, and the differences between elements 0.51 eV (25%), of which 94% have the right sign. The three thresholds meet the marks that were set beforehand, and those differences miss theirs, of 20%. Neither check has a surface of this sort, so it's unchecked."], "members": [{"member": "Br from atom 94, with 1 bond to Hf", "note": "Its own record lists doubts.", "r²SCAN": 5.52}, {"member": "HfBr from atom 92, with 5 bonds to O", "note": "HfBrO₂ leaves. Its own record lists doubts.", "r²SCAN": 25.0}, {"member": "OH from atom 90, with 2 bonds to Hf", "note": "After a weaker kick it comes back while moving fast sideways, and might then bounce off.", "r²SCAN": 8.34}]}, {"quantity": "the frozen removal energy, in eV", "methods_and_checks": ["In VASP, on few k-points. The energy to take the kicked atoms far away with every atom frozen, theirs and the slab's, as single points on the r²SCAN structure. The slab and the free atoms are each neutral, and each the lowest that a few starting spins led to. The other methods start from r²SCAN's electronic states, and only rVV10 has long-range dispersion. Nothing relaxes, so it's more than a desorption energy. It can't be measured."], "members": [{"member": "Br from atom 94, with 1 bond to Hf", "note": "Its own record lists doubts.", "r²SCAN": 4.99, "r²SCAN+rVV10": 5.11, "PBEsol": 5.06, "RPBE": 4.55, "HSE06": 4.86}, {"member": "HfBr from atom 92, with 5 bonds to O", "note": "Its own record lists doubts.", "r²SCAN": 19.69, "r²SCAN+rVV10": 20.11, "PBEsol": 19.43, "RPBE": 17.36, "HSE06": 19.71}, {"member": "OH from atom 90, with 2 bonds to Hf", "r²SCAN": 6.54, "r²SCAN+rVV10": 6.64, "PBEsol": 6.78, "RPBE": 5.97, "HSE06": 6.41}], "agreement": {"margin": 0.1, "all methods": {"on_each_member's_sign": {"agree": 3, "disagree": 0}, "on_each_pair's_order": {"agree": 3, "disagree": 0}}, "r²SCAN+rVV10 against r²SCAN": {"on_each_member's_sign": {"agree": 3, "disagree": 0}, "on_each_pair's_order": {"agree": 3, "disagree": 0}, "mean_difference": 0.213, "mean_absolute_difference_as_percent_of_the_mean_size": 2.0, "mean_absolute_difference_in_changes_between_members_as_percent_of_their_mean_size": 2.2}, "PBEsol against r²SCAN": {"on_each_member's_sign": {"agree": 3, "disagree": 0}, "on_each_pair's_order": {"agree": 3, "disagree": 0}, "mean_difference": 0.0167, "mean_absolute_difference_as_percent_of_the_mean_size": 1.8, "mean_absolute_difference_in_changes_between_members_as_percent_of_their_mean_size": 3.4}, "RPBE against r²SCAN": {"on_each_member's_sign": {"agree": 3, "disagree": 0}, "on_each_pair's_order": {"agree": 3, "disagree": 0}, "mean_difference": -1.11, "mean_absolute_difference_as_percent_of_the_mean_size": 10.7, "mean_absolute_difference_in_changes_between_members_as_percent_of_their_mean_size": 12.9}, "HSE06 against r²SCAN": {"on_each_member's_sign": {"agree": 3, "disagree": 0}, "on_each_pair's_order": {"agree": 3, "disagree": 0}, "mean_difference": -0.08, "mean_absolute_difference_as_percent_of_the_mean_size": 0.9, "mean_absolute_difference_in_changes_between_members_as_percent_of_their_mean_size": 1.0}}}]}